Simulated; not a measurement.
{"formula": "Ti(PO4)F", "space_group": "C2/c", "property": "band gap", "method": {"name": "HSE06, without phonons or spin–orbit coupling, but for the values that name the coupling", "program": "dft"}, "notes": ["Coordinates of k are in the reciprocal axes of the conventional cell."], "structure": {"cell": {"a": 7.334, "b": 7.122, "c": 7.317, "beta": 118.73}, "sites": [["Ti", "4c", 0.25, 0.25, 0], ["P", "4e", 0, 0.1286, 0.25], ["O", "8f", 0.1034, 0.2539, 0.1567], ["O", "8f", 0.1644, 0.0027, 0.4199], ["F", "4e", 0, 0.6684, 0.25]], "relaxed_in": "r²SCAN", "starting_structure": "a calculated one from the Materials Project"}, "values": {"band_gap_eV": 4.3, "gap_type": "indirect", "valence_top_at": "Γ", "conduction_bottom_at": "zone-boundary point k = (0.5, 0.5, −0.5)", "least_direct_gap_eV": 4.42, "least_direct_gap_at": "zone-boundary point k = (0.5, 0.5, −0.5)", "band_gap_with_spin_orbit_eV": 4.3}, "ground_state": {"method": "r²SCAN", "program": "dft", "energy_above_hull_meV_per_atom": 0, "band_gap_eV": 3.02, "magnetic_order": "none"}, "notes_on_the_results": {"notes": ["Spin–orbit coupling doesn't change the gap in r²SCAN on this structure, and so is taken not to change HSE06's.", "The remaining notes are on the crystal's structure and ground state.", "The crystal's relaxation began in space group P-1 with 14 atoms in the primitive cell, and ended within 0.03 Å of the higher symmetry of space group C2/c."], "on_the_method": {"known_error": "In our tests on 35 oxides of early transition metals to which it gave over 4 eV, HSE06's gap was always wider than the measured one, mostly an edge of absorption, by 1.0 eV on average."}}, "run_times": {"this_property": ["HSE06 single point with band energies (14 atoms, 36 k-points, bands at 7 k-points): 17 s on 16 vCPUs (AMD EPYC).", "r²SCAN+SOC single point with band energies (14 atoms, 72 k-points, with a search for the band edges over many further k-points): 12 s on 16 vCPUs (AMD EPYC).", "Together these used 7.7 vCPU-minutes.", "Of these, the runs added for a study of the band edges with spin–orbit coupling (methods run: r²SCAN+SOC) used 3.2 vCPU-minutes.", "A calculation may also rest on runs that weren't added for it."]}}